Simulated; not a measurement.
{"formula": "Ni2Ir", "space_group": "Cmcm", "property": "optical response and colour of a metal", "method": {"name": "r²SCAN", "program": "dft", "known_error": "In our tests on 21 metals, its reflectance near 633 nm missed the measured one by 4 percentage points in the median, but by 19 to 28 in copper, TiN and AuAl₂, and in an earlier test by 38 in VN."}, "notes": ["The spectrum is that of independent particles, without local fields or spin–orbit coupling. The free electrons' damping isn't calculated, but taken as 0.1 eV. The transitions between bands are smeared by 0.1 eV, and their lifetimes, which would smooth peaks and dips, are left out.", "A reflectance is a flat surface's at normal incidence, and the colour is that of its mirror reflection in daylight. They and ε are means over polarisations. The film is free-standing and has that mean ε, and the sunlight is AM1.5G. The sphere is far smaller than the wavelength, and a value for a range is a mean over photon energy.", "These are the figures of the magnetic order that is given, and can change much with that order. The plasma energy and colour can be far off if the moments are false.", "The lowest plasmon is taken as the first energy at which ε₁ rises through zero with an ε₂ under 2, or under 5 if that zero is sharp. The strongest peak of energy loss can lie far higher. Over 8 eV ε₁ often grazes zero, so the plasmon can be many eV wide, and another zero could have counted. Its energy hasn't been tested against measurement.", "The remaining notes are on the crystal's structure and ground state.", "r²SCAN can give a metal moments that are too large, or that the real one lacks, and can choose the wrong order."], "structure": {"cell": {"a": 3.611, "b": 10.932, "c": 3.621}, "sites": [["Ni", "4c", 0, 0.0852, 0.25], ["Ni", "4c", 0, 0.7518, 0.25], ["Ir", "4c", 0, 0.4137, 0.25]], "relaxed_in": "r²SCAN", "starting_structure": "a calculated one from the Alexandria database"}, "values": {"unscreened_plasma_energy_of_free_electrons_eV": 5.13, "least_unscreened_plasma_energy_over_polarisations_eV": 3.92, "polarisation_of_plasmon_and_onset": "along a", "lowest_plasmon_eV": 22.94, "interband_onset_eV": null, "reflectance_percent": {"450 nm": 67, "550 nm": 70, "633 nm": 72, "650 nm": 72}, "permittivity_at_633_nm": {"ε1": -18, "ε2": 34}, "interband_ε2": {"0.5 eV": 119, "0.75 eV": 86, "1 eV": 68, "1.25 eV": 54, "1.5 eV": 47, "2 eV": 32, "3 eV": 18, "5 eV": 5.0}, "plasmonic_quality_−ε1/ε2_at_633_nm": 0.52, "colour_CIELAB": {"L*": 87, "a*": 0, "b*": 2, "C*": 2}, "sunlight_absorbed_by_an_opaque_piece_percent": 27, "daylight_through_a_10_nm_film_percent": 13, "width_of_hyperbolic_range_eV": 0.0, "absorption_of_a_small_sphere_in_water_um2_per_um3": {"400 to 700 nm": 9.6, "700 to 1350 nm": 2.5}, "mean_interband_ε2_from_800_to_2500_nm": 71}, "ground_state": {"method": "r²SCAN", "program": "dft", "energy_above_hull_meV_per_atom": 47, "magnetic_order": "ferromagnetic"}, "notes_on_the_results": {"notes": ["The DFT code found the electrons' ground state again for the spectrum, with its own PAW datasets, at the structure that an earlier build had relaxed. The spectrum's ε₁ includes, at each photon energy, the part from the empty bands above those that are summed, and from the atoms' cores where their datasets allow that.", "The free electrons' plasma energy is 5.13 eV (5.9 along a, 3.9 along b and 5.4 along c). The plasmon is given for light polarised along a, where the crystal conducts best. That polarisation's ε₁ first rises through zero at 8.38 eV, but with an ε₂ of 2.9 that is too damped to count as a plasmon. With such a loss a zero counts only if its width is under a fifth of its energy, and this one's width is 5.02 eV. The lowest zero that is sharp, or has little loss, is the plasmon at 22.94 eV.", "For light polarised along a, the ε₂ of the transitions between bands is already over 1 at 0.3 eV, the lowest energy that is looked at, so no onset is given. A clear window, in which it stays under 1 just above the plasmon, is looked for only where the plasmon lies under 5 eV.", "At 633 nm, depending on the polarisation, it reflects 70% along a, 74% along b and 72% along c, a contrast of 3 points by the unrounded values.", "The absorption of a small sphere of it in water has no strong, clear peak between 0.5 and 5 eV, but rises to 106 μm² per μm³ by 5 eV. The sphere's plasmon needs ε₁ near −3.5 and a small ε₂.", "From 0.65 eV to 1.03 eV, ε₁ is negative for one polarisation and positive for another, and that is the widest of several such stretches. But to count as hyperbolic it has to be larger in size than ε₂ in both, and no such range is 0.05 eV wide. Within that stretch it comes nearest at 0.86 eV, where ε is −57 + 78i along a, 6.1 + 82i along b and −35 + 79i along c.", "ε₁ only grazes zero at the plasmon of 22.94 eV, so a small change in ε₁ would remove that crossing. From 22.75 eV, where it turns negative, up to the plasmon, it stays within 0.03 of zero."]}, "run_times": {"this_property": ["r²SCAN single point with independent-particle optics (6 atoms, 1,344 k-points, 54 empty bands, k·p interpolation between 672 of the k-points, spin-polarised): 2.3 min on 16 vCPUs (Intel Xeon)."]}}